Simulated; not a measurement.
{"formula": "Cs2B12Cl12", "space_group": "R-3", "property": "Bader charges", "method": {"name": "r²SCAN, with Bader's analysis of the density", "program": "our DFT code", "known_error": "In our tests on over 100 crystals, our DFT code's and VASP's mean charges of an element differed by 0.01 e in the median, and by about 0.3 e at most, in perchlorates, where our DFT code's match a calculation with all the electrons."}, "notes": ["Sites are numbered by element in the order of the structure's list, and are given only where an element's atoms differ by 0.05 e or more.", "A Bader charge is not an oxidation state: in a salt it's usually smaller, and in an alloy it also counts how the atoms share the space.", "Our own script averages the atoms' charges, and gives any maximum of the density on a bond between two like atoms of a non-metal or metalloid to those atoms.", "The remaining notes are on the crystal's structure and ground state.", "The gap in r²SCAN is typically 20 to 30% too narrow, by our tests."], "structure": {"cell": {"a": 9.601, "c": 45.964}, "sites": [["Cs", "6c", 0, 0, 0.1266], ["Cs", "6c", 0, 0, 0.2902], ["B", "18f", 0.0214, 0.1166, 0.5294], ["B", "18f", 0.0301, 0.911, 0.9707], ["B", "18f", 0.0349, 0.1876, 0.493], ["B", "18f", 0.0484, 0.8556, 0.007], ["Cl", "18f", 0.0188, 0.7383, 0.1818], ["Cl", "18f", 0.0359, 0.2715, 0.6518], ["Cl", "18f", 0.0436, 0.2409, 0.5601], ["Cl", "18f", 0.0619, 0.8169, 0.9397]], "relaxed_in": "r²SCAN", "starting_structure": "a calculated one from the Materials Project"}, "values": {"mean_charges_e": {"Cs": 0.91, "B": 0.57, "Cl": -0.72}, "charges_of_unlike_sites_e": {"B1": 0.6, "B2": 0.56, "B3": 0.55, "B4": 0.58}, "mean_basin_volumes_Å3": {"Cs": 39.5, "B": 5.7, "Cl": 32.8}}, "ground_state": {"method": "r²SCAN", "program": "our DFT code", "energy_above_hull_meV_per_atom": 0, "magnetic_order": "none"}, "notes_on_the_results": {"notes": ["The basins leave out 12% of the cell, where the density is under 0.001 electrons per bohr³."]}, "run_times": {"this_property": ["Our DFT code, r²SCAN single point with Bader charges (52 atoms, 32 k-points): 37 s on 16 vCPUs (AMD EPYC)."]}}